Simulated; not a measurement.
{"formula": "AgMg2InSe4", "space_group": "I-42m", "property": "electronic permittivity and Born charges", "method": {"name": "HSE06 perturbation theory, with the ions held, on the structure from r²SCAN+rVV10", "program": "dft", "known_error": "In our tests of HSE06 on 19 crystals without moments, the electronic permittivity was typically 2% from the measured one, and at worst 35% too low."}, "notes": ["The indices and the reflectance, at normal incidence, hold well below the gap and above the vibrations, and the polarisability is by Clausius and Mossotti's relation. A single permittivity is a mean over directions, and the single index and the reflectance follow from the mean electronic permittivity. The principal indices are listed lowest first, and the birefringence is their spread.", "Tensors have x along a and y in the plane of a and b, and a Born tensor is that of the atom at its site's listed position, with a row for each direction of the field.", "The structure's stability wasn't tested in HSE06.", "The remaining notes are on the crystal's structure and ground state.", "r²SCAN+rVV10 puts Cu's and Ag's filled d levels too high, so such a compound's gap is typically 0.6 to 1.1 eV too narrow, and can close."], "structure": {"cell": {"a": 6.045, "c": 11.727}, "sites": [["Ag", "2a", 0, 0, 0], ["Mg", "4d", 0, 0.5, 0.25], ["In", "2b", 0, 0, 0.5], ["Se", "8i", 0.2457, 0.2457, 0.3709]], "relaxed_in": "r²SCAN+rVV10", "starting_structure": "a calculated one from the Alexandria database"}, "values": {"electronic_permittivity": 5.36, "refractive_index": 2.32, "principal_refractive_indices": [2.299, 2.323, 2.323], "birefringence": 0.024, "reflectance_below_the_gap": 0.157, "electronic_polarisability_Å3_per_formula_unit": 30.3, "electronic_permittivity_tensor": [[5.4, 0, 0], [0, 5.4, 0], [0, 0, 5.29]], "born_charges_e": [{"site": "Ag", "mean": 1.11, "tensor": [[1.19, 0, 0], [0, 1.19, 0], [0, 0, 0.95]]}, {"site": "Mg", "mean": 1.91, "tensor": [[1.86, 0.25, 0], [-0.25, 1.86, 0], [0, 0, 2.01]]}, {"site": "In", "mean": 2.73, "tensor": [[2.74, 0, 0], [0, 2.74, 0], [0, 0, 2.72]]}, {"site": "Se", "mean": -1.92, "tensor": [[-1.91, -0.04, 0.3], [-0.04, -1.91, 0.3], [0.16, 0.16, -1.92]]}]}, "ground_state": {"method": "r²SCAN+rVV10", "program": "dft", "energy_above_hull_meV_per_atom": 17, "magnetic_order": "none"}, "run_times": {"this_property": ["HSE06 single point (8 atoms, 3×3×3 k-mesh): 24 s on 16 vCPUs (Intel Xeon).", "HSE06 DFPT permittivity and Born charges with their ground state (8 atoms, 3×3×3 k-mesh, 4×4×4 k-mesh for the field's response in a reduced basis, 2×2×2 k-mesh for the exact exchange in that response): 5.0 min on 32 vCPUs (AMD EPYC).", "Together these used 2.8 vCPU-hours."]}}